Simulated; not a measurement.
{"step": "H2* → 2 H*", "covered_by": "(EtCp)*, 2 in the cell, or 1.3 a nm²", "abbreviations": {"EtCp": "ethylcyclopentadienyl, C7H9"}, "face": "Ru(0001)", "about": "Part of a network of reactions for the thermal atomic layer deposition of Ru on itself. The slab was cut from the crystal at rev-vdW-DF2's lattice (a = 2.711, c = 4.276 Å), and is 6.4 Å thick, with its lowest 50% of atoms held. In rev-vdW-DF2's tests of this slab with Cl, CO and an adatom, a finer k-mesh than the energies' moved an energy of adsorption by up to 0.01 eV (0.5%), a wider cell (where the site was the same) by 0.01 eV (0.6%), and more held layers by 0.07 eV (3.3%), where the percentages are of those energies' mean size.", "method": "Plane-wave PAW DFT in our DFT code. rev-vdW-DF2 made the structures and vibrations, from starts that learned potentials proposed, and r²SCAN+rVV10, optB88-vdW and RPBE are single points on those structures. optB88-vdW is close kin to rev-vdW-DF2, so their agreement shows little. RPBE has no dispersion, so it binds large fragments too weakly, to the slab and to each other. A star marks what is adsorbed. Energies are electronic, with no zero-point energy unless they say so. PET-MAD ran with D3 dispersion. The slab is Ru100, with its lowest 50 atoms held, in a cell of 1.59 nm² by 25 Å, with a dipole correction. Its k-mesh is 2×2 shifted for structures and 3×3 shifted for energies, which are extrapolated from a Gaussian smearing of 0.2 eV. Each energy had a search for lower electronic states. rev-vdW-DF2's also tested for a magnet, and the other methods have spin only where it found one. In a bond or a structure the slab's atoms are marked (s) and the layer's (l), and z is from the slab's highest atom under the layer alone. Atoms count as bonded within 1.22 times the sum of their covalent radii plus 0.1 Å, and hollows of different stacking aren't told apart. Wavenumbers are with the slab held still, so by the reduced mass the stretch of a bond to one of its atoms is too low, by up to about half where that atom is much the lighter. The layer is held still too, so the stretch of a heavy atom's bond to one of its light atoms can be several times too low. The layer's copies are spectators, and whatever the equation names is added to them. Every structure has that same count, which stay whole on the slab but are arranged anew, and its energy is taken against the layer alone, as its own search arranged it, which needn't be the lowest way. What is added can squeeze the spectators into the rest of a small cell, which can cost more than on a wide face at this coverage. Only a metal atom that is added, bare or in a complex, may bond to spectators, and not if one of its ligands is their like. Any other bond to one counts as another species, and so as another step. Whether such a layer would form, or last at a process's temperature, isn't tested here. Each reactant and product is at its lowest found, in a cell of its own with the whole layer. But H2* was sought by landing the free molecule, so a lower form may lie behind a barrier. A path may pass through such a form, and the values still count from the given one.", "the_layer_alone_in_rev-vdW-DF2": {"copies_by_their_bonds": {"C to 1 Ru (×5)": 2}}, "search": "The learned potential PET-MAD began 18 scans and 40 guesses with the bonds half made, tried tops in 64 further arrangements of the spectators, and refined the lowest. DFT tried 3 of its lowest paths, and a lower one may exist. Moves between sites, of the spectators too, are taken to be faster than the step.", "known_errors": ["Against 15 barriers of small molecules on Ru, Rh, Ir and NiAl, derived from measurements (three are those of functionals that match molecular beams, one of them RPBE), the mean absolute error was 0.41 eV (46% of the mean size) in rev-vdW-DF2, 0.50 (55%) in r²SCAN+rVV10, 0.35 (39%) in optB88-vdW and 0.16 (18%) in RPBE. On average rev-vdW-DF2 put the 7 from the gas 0.56 eV (77%) too low, the 5 splittings on the surface 0.29 eV (31%) too low and the 3 recombinations 0.28 eV (22%) too high. In rev-vdW-DF2, 29 differences between them of over 0.2 eV (0.87 on average) were 58% off, and 86% had the right sign. So rev-vdW-DF2 missed our pass mark (0.2 eV and 25%, with differences under 50% off and 85% right in sign). RPBE met it. Trends between faces are barely tested. No measured case had a halogen, a precursor or a large ligand, or was on Mo or a silicide.", "That check is of clean faces. Among spectators only two values were checked, water's binding among O on Ru and CO's barrier to burning among O on Rh (with 0.44 of a layer, against the measured 0.5), and the mean absolute error was 0.18 eV (20% of the mean size) in rev-vdW-DF2, 0.33 (37%) in r²SCAN+rVV10, 0.18 (21%) in optB88-vdW and 0.27 (30%) in RPBE. These are too few for a pass.", "A lower arrangement may exist. A fragment that is no step's reactant has seldom had such a start.", "Of 161 random states and tops on covered faces, a search twice as long from another seed found one lower by over 0.1 eV for 29 (18%), by 1.12 eV at most, and only a higher one for 25. It found one for 1 of the 2 that had none.", "In 14 random cases with no spin in the narrower cells, VASP's r²SCAN+rVV10 gave the saddles' heights over their two ends within 0.008 eV of this program's on average (1.0% of their mean size), and 0.04 eV at worst."], "outcome": "The top is a saddle that was converged on DFT's forces, with a negative curvature along its mode. DFT relaxations from its two sides gave the structures before and after it. Those could stop at 0.05 eV/Å, so either may be a shelf and no true minimum.", "top_above_the_reactants_eV": {"covered": {"rev-vdW-DF2": 0.05, "r²SCAN+rVV10": 0.02, "optB88-vdW": 0.05, "RPBE": 0.2, "range": "0.18 eV, of values near zero (0.03 eV without RPBE)"}, "clean": {"rev-vdW-DF2": 0.04, "r²SCAN+rVV10": 0.02, "optB88-vdW": 0.05, "RPBE": 0.04}}, "top_above_the_free_molecule_eV": {"covered": {"rev-vdW-DF2": -0.44, "r²SCAN+rVV10": -0.64, "optB88-vdW": -0.36, "RPBE": -0.05, "range": "0.59 eV, 158% of their mean size (0.28 eV without RPBE)", "signs": "agree"}, "clean": {"rev-vdW-DF2": -0.49, "r²SCAN+rVV10": -0.67, "optB88-vdW": -0.39, "RPBE": -0.25}}, "top_above_the_products_eV": {"covered": {"rev-vdW-DF2": 0.7, "r²SCAN+rVV10": 0.79, "optB88-vdW": 0.65, "RPBE": 0.41, "range": "0.38 eV, 60% of their mean size (0.14 eV without RPBE)"}, "clean": {"rev-vdW-DF2": 0.75, "r²SCAN+rVV10": 0.79, "optB88-vdW": 0.72, "RPBE": 0.7}}, "reaction_energy_eV": {"covered": {"rev-vdW-DF2": -0.65, "r²SCAN+rVV10": -0.76, "optB88-vdW": -0.6, "RPBE": -0.21, "range": "0.55 eV, 99% of their mean size (0.16 eV without RPBE)", "signs": "agree"}, "clean": {"rev-vdW-DF2": -0.71, "r²SCAN+rVV10": -0.77, "optB88-vdW": -0.67, "RPBE": -0.66}}, "rise_of_the_top_from_the_clean_face_eV": {"rev-vdW-DF2": 0.05, "r²SCAN+rVV10": 0.04, "optB88-vdW": 0.03, "RPBE": 0.19, "range": "0.16 eV, of values near zero (0.02 eV without RPBE)", "signs": "too near zero to tell"}, "entrance": "PET-MAD pressed the molecule through the layer onto the slab and lifted it off in several ways, and DFT relaxed only the highest point of the lowest one or two, with the height of its centre held and springs that keep its bonds from stretching far, which can raise it. A point whose layer then moved by over 0.8 Å is passed over, so the easiest way in may be lower. It lay 3.2 Å from the slab, and at -0.01 eV against the free molecule in rev-vdW-DF2. So no clear barrier over the gas was seen, but the potential may hide one further in.", "rates": {"about": "By transition-state theory, at kT/h over the highest in free energy of the top and the two sides, with no tunnelling, diffusion or count of equivalent paths. Where two fragments meet, a constant is per site, and is to be multiplied by both coverages. The adsorbate's atoms vibrate harmonically on a rigid slab, with imaginary modes and those under 50 cm⁻¹ raised to that, which understates the entropy of what is loosely bound. They leave out the layer's own vibrations and the entropy of its arrangements.", "°C": [200, 300, 400], "forward": {"rev-vdW-DF2_zero_point_change_to_the_top_eV": -0.06, "rev-vdW-DF2_prefactor_over_the_top_at_300_°C_per_s": "1.3e+13", "log10_rate_constant_per_s": {"rev-vdW-DF2": [13.0, 13.1, 13.1], "r²SCAN+rVV10": [13.0, 13.1, 13.1], "optB88-vdW": [13.0, 13.1, 13.1], "RPBE": [11.5, 11.9, 12.1], "range": [1.5, 1.2, 1.0], "range_without_RPBE": [0.0, 0.0, 0.0]}}, "backward": {"rev-vdW-DF2_zero_point_change_to_the_top_eV": -0.06, "rev-vdW-DF2_prefactor_over_the_top_at_300_°C_per_s": "9.0e+13", "log10_rate_constant_per_s": {"rev-vdW-DF2": [6.8, 8.2, 9.1], "r²SCAN+rVV10": [5.6, 7.2, 8.3], "optB88-vdW": [7.3, 8.6, 9.5], "RPBE": [10.1, 10.9, 11.4], "range": [4.5, 3.7, 3.1], "range_without_RPBE": [1.7, 1.4, 1.2]}}, "from_the_gas": {"about": "Of an ideal gas that is trapped at every collision, and then either leaves or takes this step, on 15 sites a nm². It assumes a free way to where the path begins, which may be a ready hole in the layer, so the real chance may be orders of magnitude lower.", "collisions_per_site_and_s_at_10_Pa": [57000.0, 52000.0, 48000.0], "log10_chance_per_collision_if_the_way_in_is_free": {"rev-vdW-DF2": [0.0, 0.0, 0.0], "r²SCAN+rVV10": [0.0, 0.0, 0.0], "optB88-vdW": [0.0, 0.0, 0.0], "RPBE": [-0.4, -0.5, -0.5], "range": [0.4, 0.5, 0.5], "range_without_RPBE": [0.0, 0.0, 0.0]}}}, "in_rev-vdW-DF2": {"apart": {"H2*": "H to 1 Ru (×2)", "H*": "H to 3 Ru"}, "along_the_path": {"before": {"eV_against_the_top_on_the_structures_mesh": -0.01, "parting_H1–H2_Å": 0.95, "bonded": "H to 1 Ru (×2)"}, "top": {"eV_against_the_top_on_the_structures_mesh": 0.0, "parting_H1–H2_Å": 1.14, "bonded": "H to 1 Ru (×2)"}, "after": {"eV_against_the_top_on_the_structures_mesh": -0.7, "parting_H1–H2_Å": 3.14, "bonded": "H to 3 Ru (×2)"}}, "at_the_top": {"bonds_to_the_slab_Å": {"H1–Ru(s)": [1.66], "H2–Ru(s)": [1.66]}, "bader_charge_e": -0.14, "bader_charges_e": {"H1": -0.07, "H2": -0.07}, "work_function_eV": {"the_layer_alone": 4.08, "with_it": 3.94}, "wavenumbers_cm-1": "696i 157 185 303 1836 1898", "to_the_nearest_spectators_Å": ["H1–H(l) 2.84", "H1–H(l) 4.18"], "structure_Å": "H1 0.00 0.00 1.52; H2 0.86 -0.75 1.58; Ru(s) 0.53 -0.38 -0.01; H(l) 2.17 1.69 2.22; H(l) 0.36 4.13 2.05"}}, "notes": ["Some of the clean face's values are from a cell of another width."], "doubts": ["Some of these results are doubtful; see the notes after them."], "notes_on_the_results": {"doubts": ["In rev-vdW-DF2 1 of 5 starts of H2* didn't stay as they were. The lowest of those became 2 H*, 0.72 eV below the given state, which may be short-lived.", "On PET-MAD 9 of 40 starts of H2* on the clean face broke up, so it may split as it lands. Its state is only the lowest that stayed whole."]}, "run_times": ["a search for a fragment's layers with the learned potential PET-MAD (244 atoms): 4,527 s on 16 vCPUs (AMD EPYC).", "anneals by molecular dynamics, and relaxations with a learned potential, and not DFT (132 atoms): 118 s on one shared H100.", "relaxations with a learned potential, and not DFT (132 atoms): 2 s on one shared H100.", "rev-vdW-DF2 relaxation of a slab in our DFT code, 4 runs (132 atoms): 571 to 856 s each on 16 vCPUs (AMD EPYC).", "rev-vdW-DF2 single point on a slab in our DFT code, with a search for lower electronic states, 4 runs (132 to 134 atoms): 70 to 2,044 s each on 16 vCPUs (AMD EPYC, Intel Xeon).", "a search for a fragment's poses with the learned potential PET-MAD (102 atoms): 235 s on 16 vCPUs (AMD EPYC).", "a search for a step's saddles with the learned potential PET-MAD, 2 runs (102 to 134 atoms): 951 to 1,991 s each on 16 vCPUs (AMD EPYC, Intel Xeon).", "a search for a fragment's poses among spectators with the learned potential PET-MAD (134 atoms): 1,124 s on 16 vCPUs (AMD EPYC).", "rev-vdW-DF2 search for a saddle and its ends in our DFT code, with the learned potential PET-MAD choosing the steps (134 atoms): 2,915 s on 16 vCPUs (Intel Xeon).", "r²SCAN+rVV10 single point on a slab in our DFT code, with a search for lower electronic states, 2 runs (132 to 134 atoms): 725 to 1,544 s each on 16 vCPUs (Intel Xeon).", "optB88-vdW single point on a slab in our DFT code, with a search for lower electronic states, 2 runs (132 to 134 atoms): 235 to 393 s each on 16 vCPUs (Intel Xeon).", "RPBE single point on a slab in our DFT code, with a search for lower electronic states, 2 runs (132 to 134 atoms): 89 to 130 s each on 16 vCPUs (AMD EPYC, Intel Xeon).", "rev-vdW-DF2 force constants of an adsorbate by finite differences in our DFT code (134 atoms): 513 s on 16 vCPUs (Intel Xeon)."]}